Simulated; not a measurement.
{"formula": "Cu2InGaS4", "space_group": "I-42m", "property": "Seebeck coefficient against doping and temperature", "of": {"carriers": "holes"}, "method": {"name": "Boltzmann equation at a constant relaxation time, on r²SCAN's bands with spin–orbit coupling", "program": "The DFT code and BoltzTraP2 26.3.1", "known_error": "In our tests on 18 doped crystals with gaps under 1 eV in r²SCAN, it missed 76 measured coefficients by 24 μV/K in the median, and nine in ten by under 100."}, "notes": ["BoltzTraP2 interpolated the bands from 181 k-points that symmetry leaves distinct, and misses further points near the edges by about 2 meV.", "The undoped values hang on the gap, and the coefficient above all on the assumption that electrons and holes have the same relaxation time. At 300 K they hold only for a perfect crystal, since a real one's defects can outnumber so few carriers. At 300 K the coefficient can be tens of μV/K off, since the sums count no state over 18 kT from the Fermi level.", "Each mass is that of one parabolic band with as many holes and the same conductivity or Seebeck coefficient. Those are of the holes alone, and count the undoped crystal's own among them.", "The values without an axis are for grains of all orientations side by side.", "While one sign of carrier conducts, the coefficient depends on how the relaxation time changes with energy, and not on its length. The second set of values has scattering in proportion to the density of states, which in doped crystals missed measurements by more, nearly always falling short, and sometimes had the wrong sign.", "Doping only moves the Fermi level in the static crystal's bands, which is crude at 10²¹ per cm³. Phonon drag and polarons are left out, and whether the crystal can be so doped or so heated isn't calculated.", "The remaining notes are on the crystal's structure and ground state.", "r²SCAN puts Cu's and Ag's filled d levels too high, so such a compound's gap is typically 0.6 to 1.1 eV too narrow, and can close."], "caution": "Some of these results are doubtful; see the notes after them.", "values": {"net_doping_per_cm3": [1e+18, 1e+19, 1e+20, 1e+21], "seebeck_coefficient_microvolt_per_K": {"300 K": [562, 368, 194, 75], "600 K": [601, 489, 298, 137], "900 K": [-127, 438, 361, 183]}, "seebeck_coefficient_with_scattering_by_density_of_states_microvolt_per_K": {"300 K": [440, 252, 109, 35], "600 K": [-331, 350, 202, 69], "900 K": [-321, -333, 210, 104]}, "seebeck_coefficient_by_axis_microvolt_per_K": {"a": {"300 K": [559, 365, 191, 74], "600 K": [602, 488, 297, 139], "900 K": [-119, 444, 364, 188]}, "c": {"300 K": [569, 374, 201, 77], "600 K": [596, 494, 302, 132], "900 K": [-146, 422, 355, 171]}}, "conductivity_over_relaxation_time_1e18_per_ohm_m_s": {"300 K": [0.029, 0.29, 2.8, 25], "600 K": [0.028, 0.26, 2.6, 24], "900 K": [0.19, 0.27, 2.3, 21]}, "conductivity_over_relaxation_time_by_axis_1e18_per_ohm_m_s": {"a": {"300 K": [0.032, 0.32, 3.0, 26], "600 K": [0.03, 0.28, 2.7, 25], "900 K": [0.2, 0.28, 2.5, 23]}, "c": {"300 K": [0.024, 0.24, 2.3, 23], "600 K": [0.024, 0.23, 2.2, 21], "900 K": [0.18, 0.23, 2.0, 18]}}, "undoped_seebeck_coefficient_microvolt_per_K": {"300 K": -701, "600 K": -332, "900 K": -215}, "undoped_seebeck_coefficient_with_scattering_by_density_of_states_microvolt_per_K": {"300 K": -948, "600 K": -462, "900 K": -296}, "undoped_seebeck_coefficient_by_axis_microvolt_per_K": {"a": {"300 K": -681, "600 K": -324, "900 K": -210}, "c": {"300 K": -746, "600 K": -348, "900 K": -226}}, "undoped_conductivity_over_relaxation_time_1e18_per_ohm_m_s": {"300 K": 2.4e-05, "600 K": 0.019, "900 K": 0.23}, "undoped_conductivity_over_relaxation_time_by_axis_1e18_per_ohm_m_s": {"a": {"300 K": 2.4e-05, "600 K": 0.02, "900 K": 0.24}, "c": {"300 K": 2.2e-05, "600 K": 0.018, "900 K": 0.22}}, "undoped_carriers_of_each_sign_per_cm3": {"300 K": 110000000000000.0, "600 K": 1e+17, "900 K": 1.4e+18}, "fermi_level_below_the_valence_band_top_eV": {"300 K": [-0.09, -0.03, 0.05, 0.18], "600 K": [-0.26, -0.14, -0.01, 0.16], "900 K": [-0.4, -0.28, -0.09, 0.12]}, "conductivity_mass_in_electron_masses": {"300 K": [0.97, 0.97, 1.0, 1.1], "600 K": [1.1, 1.1, 1.1, 1.2], "900 K": [1.2, 1.2, 1.2, 1.3]}, "seebeck_mass_in_electron_masses": {"300 K": [1.7, 1.7, 2.0, 2.6], "600 K": [2.3, 2.3, 2.3, 2.7], "900 K": [2.5, 2.6, 2.6, 2.8]}, "highest_power_factor_over_relaxation_time_1e10_W_per_m_K2_s": {"300 K": 14, "600 K": 44, "900 K": 72}, "doping_at_that_power_factor_per_cm3": {"300 K": 7e+20, "600 K": 1e+21, "900 K": 1e+21}, "seebeck_coefficient_at_that_power_factor_microvolt_per_K": {"300 K": 87, "600 K": 137, "900 K": 183}, "with_a_coefficient_of_at_least_100_microvolt_per_K": {"highest_power_factor_over_relaxation_time_1e10_W_per_m_K2_s": {"300 K": 14}, "doping_at_that_power_factor_per_cm3": {"300 K": 5e+20}, "seebeck_coefficient_at_that_power_factor_microvolt_per_K": {"300 K": 100}}, "gap_of_these_bands_eV": 0.57}, "structure": {"cell": {"a": 5.427, "c": 10.775}, "sites": [["Cu", "4d", 0, 0.5, 0.25], ["In", "2a", 0, 0, 0], ["Ga", "2b", 0, 0, 0.5], ["S", "8i", 0.2346, 0.2346, 0.3672]], "relaxed_in": "r²SCAN", "starting_structure": "a calculated one from the Alexandria database"}, "ground_state": {"method": "r²SCAN", "program": "dft", "energy_above_hull_meV_per_atom": 3, "magnetic_order": "none"}, "notes_on_the_results": {"notes": ["The undoped crystal's own electrons and holes change the coefficient by 10 μV/K or more up to 10¹⁸ per cm³ at 600 K and up to 10¹⁹ at 900 K, and the second set's often at heavier doping and lower temperature too. Those values, of which some even have their sign reversed, hang on the gap, and on giving electrons and holes the same relaxation time. r²SCAN usually makes a gap too narrow. HSE06 gives these bands a gap of 1.42 eV.", "The bands have a gap of 0.57 eV, against a gap of 0.59 eV without spin–orbit coupling.", "Within 0.3 eV of their top, the valence bands have maxima at Γ (one valley), at Γ (one valley, 0.04 eV lower) and at Γ (one valley, 0.19 eV lower).", "The highest power factor is sought among the dopings of 10¹⁷ to 10²¹ per cm³ that give the coefficient the carriers' own sign, and leave the Fermi level within 0.5 eV of the gap. At 600 and 900 K it is still rising at one of those limits. At 300 K its coefficient is under 100 μV/K in size, so the carriers' own conduction of heat would leave a poor thermoelectric."]}, "run_times": {"this_property": ["r²SCAN+SOC single point with band energies, 4 runs (8 atoms, 147 k-points): from 8 s (bands at 12 k-points) to 23 s (bands at 76 k-points) on 16 vCPUs (AMD EPYC), summing to 63 s.", "BoltzTraP2, band interpolation and Boltzmann transport (8 atoms, 12 bands, 181 irreducible k-points): 12 s on 4 vCPUs (Intel Xeon).", "BoltzTraP2, band interpolation and search for valleys (8 atoms, 12 bands, 181 irreducible k-points): 12 s on 4 vCPUs (Intel Xeon).", "Together these used 18 vCPU-minutes."]}}